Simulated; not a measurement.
{"series": "Re on Al's site in AlN, at each charge, as a scatterer of heat", "what_changes": "the charge", "about": "These values are gathered from the members' own records, and the series may have further members that aren't given here. A pair of members is compared in the methods that have both. The methods disagree on it if two put it in opposite orders, each by more than any stated margin, and it's otherwise too close to tell if one is within that margin. Signs are counted likewise. A percentage is null where the mean size is within the margin. Agreement between methods doesn't show that they're right.", "quantities": [{"quantity": "the thermal resistivity that 1e20 defects per cm³ add at 300 K, in m K/kW", "methods_and_checks": ["Each value is from VASP's force constants in that method, our T-matrix for one defect, and phono3py's Boltzmann equation, with our own sum over the three lowest branches. HSE06 and PBEsol take part of their force constants from r²SCAN, so the three aren't independent. Scattering by free carriers is left out, and for dopants that give them the measured added resistivity is typically four times r²SCAN's. For other impurities r²SCAN's is typically off by a factor of 1.6, either way. Both missed our pass mark of 1.5. Defects nearly always lower the conductivity, so the tally of signs says little here."], "members": [{"member": "a charge of +2", "r²SCAN": 7.21, "HSE06": 7.34, "PBEsol": 8.0}, {"member": "a charge of 0", "r²SCAN": 7.38, "HSE06": 7.3, "PBEsol": 8.08}], "agreement": {"all methods": {"on_each_member's_sign": {"agree": 2, "disagree": 0}, "on_each_pair's_order": {"agree": 0, "disagree": 1}}, "HSE06 against r²SCAN": {"on_each_member's_sign": {"agree": 2, "disagree": 0}, "on_each_pair's_order": {"agree": 0, "disagree": 1}, "mean_difference": 0.025, "mean_absolute_difference_as_percent_of_the_mean_size": 1.4, "mean_absolute_difference_in_changes_between_members_as_percent_of_their_mean_size": 123.5}, "PBEsol against r²SCAN": {"on_each_member's_sign": {"agree": 2, "disagree": 0}, "on_each_pair's_order": {"agree": 1, "disagree": 0}, "mean_difference": 0.745, "mean_absolute_difference_as_percent_of_the_mean_size": 10.2, "mean_absolute_difference_in_changes_between_members_as_percent_of_their_mean_size": 52.9}}}, {"quantity": "the fall in the conductivity, as a mean over directions, at 300 K with 1e20 defects per cm³, in per cent", "methods_and_checks": ["Each value is from VASP's force constants in that method, our T-matrix for one defect, and phono3py's Boltzmann equation, with our own sum over the three lowest branches. HSE06 and PBEsol take part of their force constants from r²SCAN, so the three aren't independent. Scattering by free carriers is left out, and for dopants that give them the measured added resistivity is typically four times r²SCAN's. For other impurities r²SCAN's is typically off by a factor of 1.6, either way. Both missed our pass mark of 1.5. Defects nearly always lower the conductivity, so the tally of signs says little here."], "members": [{"member": "a charge of +2", "r²SCAN": 71.0, "HSE06": 71.1, "PBEsol": 71.1}, {"member": "a charge of 0", "r²SCAN": 71.5, "HSE06": 70.9, "PBEsol": 71.4}], "agreement": {"margin": 1.0, "all methods": {"on_each_member's_sign": {"agree": 2, "disagree": 0}, "on_each_pair's_order": {"agree": 0, "disagree": 0, "too_close_to_tell": 1}}, "HSE06 against r²SCAN": {"on_each_member's_sign": {"agree": 2, "disagree": 0}, "on_each_pair's_order": {"agree": 0, "disagree": 0, "too_close_to_tell": 1}, "mean_difference": -0.25, "mean_absolute_difference_as_percent_of_the_mean_size": 0.5, "mean_absolute_difference_in_changes_between_members_as_percent_of_their_mean_size": null}, "PBEsol against r²SCAN": {"on_each_member's_sign": {"agree": 2, "disagree": 0}, "on_each_pair's_order": {"agree": 0, "disagree": 0, "too_close_to_tell": 1}, "mean_difference": 0.0, "mean_absolute_difference_as_percent_of_the_mean_size": 0.1, "mean_absolute_difference_in_changes_between_members_as_percent_of_their_mean_size": null}}}, {"quantity": "the guest's mean stiffness against being moved alone, as a change in per cent from that of the atom that it replaces", "methods_and_checks": ["Each value is from VASP's force constants in that method, our T-matrix for one defect, and phono3py's Boltzmann equation, with our own sum over the three lowest branches. HSE06 and PBEsol take part of their force constants from r²SCAN, so the three aren't independent. Scattering by free carriers is left out, and for dopants that give them the measured added resistivity is typically four times r²SCAN's. For other impurities r²SCAN's is typically off by a factor of 1.6, either way. Both missed our pass mark of 1.5."], "members": [{"member": "a charge of +2", "r²SCAN": 44.0, "HSE06": 51.0, "PBEsol": 51.0}, {"member": "a charge of 0", "r²SCAN": 30.0, "HSE06": 35.0, "PBEsol": 44.0}], "agreement": {"margin": 2.0, "all methods": {"on_each_member's_sign": {"agree": 2, "disagree": 0}, "on_each_pair's_order": {"agree": 1, "disagree": 0}}, "HSE06 against r²SCAN": {"on_each_member's_sign": {"agree": 2, "disagree": 0}, "on_each_pair's_order": {"agree": 1, "disagree": 0}, "mean_difference": 6.0, "mean_absolute_difference_as_percent_of_the_mean_size": 16.2, "mean_absolute_difference_in_changes_between_members_as_percent_of_their_mean_size": 14.3}, "PBEsol against r²SCAN": {"on_each_member's_sign": {"agree": 2, "disagree": 0}, "on_each_pair's_order": {"agree": 1, "disagree": 0}, "mean_difference": 10.5, "mean_absolute_difference_as_percent_of_the_mean_size": 28.4, "mean_absolute_difference_in_changes_between_members_as_percent_of_their_mean_size": 50.0}}}]}